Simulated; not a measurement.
{"formula": "YAu2Zn", "space_group": "Pnma", "property": "electric field gradients and quadrupole couplings", "method": {"name": "r²SCAN", "program": "dft", "known_error": "These runs use's own PAW data, which differ from the ground state's."}, "notes": ["The gradients are for atoms at rest. Vzz is the tensor's principal value of largest size. A coupling is the size of eQVzz/h, for the isotope's tabulated quadrupole moment Q (Stone, IAEA, INDC(NDS)-0833, 2021). A site's number counts its element's sites in the structure's order.", "Spin–orbit coupling is left out, which can move the gradients at and beside Au. In our tests it moved some heavy elements' by next to nothing, and Bi's in Bi₂Se₃ by over half."], "caution": "Some of these results are doubtful; see the notes after them.", "values": {"sites": {"Y": {"Vzz_1e21_V_per_m2": 5.4, "asymmetry": 0.34}, "Au1": {"Vzz_1e21_V_per_m2": -17.7, "asymmetry": 0.2, "Vzz_axis": "at 38° to its shortest bond (to Zn)", "isotope": "197Au", "quadrupole_coupling_size_MHz": 234, "highest_NQR_line_MHz": 118}, "Au2": {"Vzz_1e21_V_per_m2": 18.0, "asymmetry": 0.21, "Vzz_axis": "at 65° to its shortest bond (to Zn)", "isotope": "197Au", "quadrupole_coupling_size_MHz": 238, "highest_NQR_line_MHz": 120}, "Zn": {"Vzz_1e21_V_per_m2": -3.23, "asymmetry": 0.49, "isotope": "67Zn", "quadrupole_coupling_size_MHz": 9.52, "highest_NQR_line_MHz": 2.74}}}, "structure": {"cell": {"a": 7.251, "b": 4.361, "c": 10.005}, "sites": [["Y", "4c", 0.2316, 0.25, 0.1743], ["Au", "4c", 0.064, 0.25, 0.8552], ["Au", "4c", 0.2404, 0.25, 0.471], ["Zn", "4c", 0.4376, 0.25, 0.8875]], "relaxed_in": "r²SCAN", "starting_structure": "a calculated one from the Alexandria database"}, "ground_state": {"method": "r²SCAN", "program": "dft", "energy_above_hull_meV_per_atom": 31, "magnetic_order": "none"}, "notes_on_the_results": {"notes": ["By Löwdin's projections in the DFT code, Au1's d orbitals hold 9.68 electrons, and dxy + dx²−y² − (dxz + dyz)/2 − dz² is +0.01, with z along the axis of Vzz; Au2's d orbitals hold 9.68 electrons, and dxy + dx²−y² − (dxz + dyz)/2 − dz² is +0.03, with z along the axis of Vzz. These counts move charge from anions to cations, so they compare only between sites with like neighbours, and to about 0.03 electron. A positive imbalance makes Vzz more positive, but uneven p orbitals, which aren't counted, often outweigh it.", "The gradient at Au1 and Au2 is less sure than the known error says. Those of linear gold(I) were 11 to 38% too small, and those of square-planar gold(III) up to 1.9 mm/s off, most of all where the measured one is near zero.", "At Y and Zn, a coarser mesh of k-points may change the gradient by up to a quarter, or by 0.04 × 10²¹ V/m² where it is small."]}, "run_times": {"this_property": ["r²SCAN single point with electric field gradients (16 atoms, 616 k-points): 70 s on 4 vCPUs (Intel Xeon).", "r²SCAN single point with electric field gradients on a coarser k-mesh as a check (16 atoms, 288 k-points): 93 s on 4 vCPUs (Intel Xeon).", "r²SCAN single point (16 atoms, 288 k-points): 35 s on 16 vCPUs (Intel Xeon).", "Together these used 20 vCPU-minutes."]}}